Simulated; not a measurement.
{"formula": "Cr2S3", "space_group": "R-3", "property": "surface energy and band edges", "of": {"face": "(0 0 0 1)", "termination": "half a plane of Cr, with 3 S at 1.46 Å beneath it as cut"}, "method": {"name": "r²SCAN on a slab, with HSE06 for the band edges that are marked so", "program": "dft", "known_error": "Magnets with a gap are untested, and on ten faces of other crystals ionisation energies were on average 0.8 eV too low in r²SCAN and 0.4 eV off in HSE06, and up to 1.7 and 1.1 too low."}, "notes": ["The slab was started in the crystal's magnetic order, and no other was tried at the face.", "The band edges are the crystal's own, and leave out the face's states in the gap.", "The moments are sizes, for each element's outermost atoms, however deep those lie. Each is within a sphere whose radius is about 0.4 of its atom's shortest bond, so a change in that bond at the face changes the value by that alone.", "The cut leaves half of one plane on each side, and a face that ends in a whole plane can have very different values.", "The cut breaks 9.8 Cr–S (2.41 Å) and 3.3 Cr–Cr (2.92 Å) bonds per nm², for the two new faces together.", "The slab's atoms weren't shaken in DFT, so any distortion that orders the orbitals at the face may have been missed. In our tests with a U on six faces whose ions have a choice of orbitals, shaking lowered two surface energies, by 12 and 23%.", "The slab is bare and stoichiometric. A learned potential (PET-OMat) chose its cut and starting positions, from which r²SCAN relaxed it, with its middle held. A reconstruction may have been missed.", "The remaining notes are on the crystal's structure and ground state.", "r²SCAN can choose the wrong magnetic order, or give one to a crystal that really has none."], "caution": "The crystal's structure or ground state is in some doubt; see the notes after the results.", "values": {"surface_energy_J_per_m2": 0.89, "ionisation_energy_eV": 5.1, "electron_affinity_eV": 4.28, "ionisation_energy_hse06_eV": 5.2, "electron_affinity_hse06_eV": 3.86, "gap_at_face_eV": 0.22, "filled_surface_states_above_valence_top_eV": 0.15, "empty_surface_states_below_conduction_bottom_eV": 0.44, "tensile_surface_stress_averaged_over_directions_N_per_m": 0.2, "outer_atoms_move_out_from_slab_middle_A": {"Cr": -0.4}, "moment_within_spheres_of_topmost_atoms_μB": {"Cr": 2.69}, "their_moment_within_spheres_in_the_crystal_μB": {"Cr": 2.63}}, "structure": {"cell": {"a": 5.958, "c": 16.806}, "sites": [["Cr", "3a", 0, 0, 0], ["Cr", "3b", 0, 0, 0.5], ["Cr", "6c", 0, 0, 0.1735], ["S", "18f", 0.0058, 0.3247, 0.0867]], "relaxed_in": "r²SCAN", "starting_structure": "a calculated one from the Materials Project", "slab": {"atoms": 60, "thickness_A": 16.8, "surface_cell": {"a": 5.96, "b": 10.32, "gamma": 90.0}}}, "ground_state": {"method": "r²SCAN", "program": "dft", "energy_above_hull_meV_per_atom": 0, "magnetic_order": "ferrimagnetic", "kind_of_order_is_decided_in_this_method": false}, "notes_on_the_results": {"notes": ["The remaining notes are on the crystal's structure and ground state.", "The magnetic order is undecided, since the runs disagree on how the lowest states rank. Its opposed Cr moments are equal, as in an antiferromagnet, and it counts as ferrimagnetic only because no symmetry relates their sites.", "Against the structure on which the magnetic orders were first compared, the lowest one's relaxation strains the crystal by up to 1.0% and shifts atoms by up to 0.08 Å.", "Without a U, the gap in r²SCAN of a compound with moments on an open d shell can be several times too narrow."]}, "run_times": {"this_property": ["The learned potential PET-OMat, first guess at the structure, which DFT may not use (10 atoms): 12 s on 4 vCPUs (AMD EPYC).", "The learned potential PET-OMat, screening and relaxations of candidate slabs, 3 runs (at most 96 atoms): from 63 s (1 face) to 6.5 min (14 faces) on 16 vCPUs (AMD EPYC), summing to 9.0 min.", "r²SCAN relaxation in a fixed cell, 7 runs (spin-polarised, cell with vacuum): from 62 s (60 atoms, 9 k-points, 5 steps) to 6.0 min (90 atoms, 21 k-points, 6 steps) on 16 vCPUs, summing to 17 min.", "r²SCAN single point, 9 runs (spin-polarised): from 11 s (20 atoms, 90 k-points) to 2.7 min (60 atoms, 40 k-points, cell with vacuum) on 16 vCPUs (AMD EPYC), summing to 10 min.", "r²SCAN single point (10 atoms, 204 k-points, spin-polarised): 27 s on 4 vCPUs (AMD EPYC).", "r²SCAN single point with band energies, 2 runs (spin-polarised, cell with vacuum): 2.3 min (60 atoms, 15 k-points, bands at 22 k-points) and 3.2 min (90 atoms, 12 k-points, bands at 17 k-points) on 16 vCPUs (AMD EPYC).", "r²SCAN single point with band energies, 2 runs (10 atoms, bands at 1 k-point, spin-polarised): 7 s (50 k-points) and 14 s (100 k-points) on 4 vCPUs (AMD EPYC).", "HSE06 single point with band energies (10 atoms, 50 k-points, bands at 3 k-points, spin-polarised): 27 s on 16 vCPUs (AMD EPYC).", "HSE06 single point, 3 runs (spin-polarised, cell with vacuum): from 3.6 min (40 atoms, 6 k-points) to 15 min (60 atoms, 8 k-points) on 16 vCPUs (AMD EPYC), summing to 24 min.", "r²SCAN single point, 2 runs (spin-polarised, cell with vacuum): 50 s (60 atoms, 8 k-points) and 4.7 min (90 atoms, 40 k-points) on 16 vCPUs (AMD EPYC).", "r²SCAN single point with band energies (90 atoms, 40 k-points, bands at 22 k-points, spin-polarised, cell with vacuum): 7.4 min on 16 vCPUs (AMD EPYC).", "Together these used 21 vCPU-hours.", "These runs were for 3 cuts of its faces together."]}}